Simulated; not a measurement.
{"series": "AlN with n B on cation sites, in a cell of 48 formula units, with the dopants in quasi-random arrangement 2, stress-free", "what_changes": "the number n", "about": "These values are gathered from the members' own records, and the series may have further members that aren't given here. A pair of members is compared in the methods that have both. The methods disagree on it if two put it in opposite orders, each by more than any stated margin, and it's otherwise too close to tell if one is within that margin. Signs are counted likewise. A percentage is null where the mean size is within the margin. Agreement between methods doesn't show that they're right.", "quantities": [{"quantity": "the rock salt phase's energy over the wurtzite phase's, in meV per formula unit", "methods_and_checks": ["DFT, from structures that the learned potential PET-MAD proposed. Each semilocal functional has its own relaxations, and any other method is a single point on those of r²SCAN+rVV10. Rock salt's cations are always quasi-random. The nearest checks against measurements follow, for r²SCAN+rVV10. The dopant's share past which rock salt is lower than wurtzite, against where it first appears in films: 33% off on 4 values (mark 25%). This missed our marks. It's 49% against 35 to 40% in AlScN, 37% against 58% in ZnMgO, and 19% against 30% in AlCrN."], "members": [{"member": "n = 0 (Al48N48)", "r²SCAN+rVV10": 300.9, "r²SCAN": 342.2, "PBEsol": 208.7, "LDA": 194.0, "HSE06": 290.4, "RPA@r²SCAN": 313.4}, {"member": "n = 4 (Al44B4N48)", "r²SCAN+rVV10": 378.7, "r²SCAN": 411.7, "PBEsol": 299.8, "LDA": 292.7, "HSE06": 371.9}, {"member": "n = 8 (Al40B8N48)", "r²SCAN+rVV10": 399.5, "r²SCAN": 425.6, "PBEsol": 333.0, "LDA": 332.5, "HSE06": 394.8}, {"member": "n = 12 (Al36B12N48)", "r²SCAN+rVV10": 426.3, "r²SCAN": 443.0, "PBEsol": 378.6, "LDA": 385.6, "HSE06": 426.8}], "agreement": {"margin": 2.0, "all methods": {"on_each_member's_sign": {"agree": 4, "disagree": 0}, "on_each_pair's_order": {"agree": 6, "disagree": 0}}, "r²SCAN against r²SCAN+rVV10": {"on_each_member's_sign": {"agree": 4, "disagree": 0}, "on_each_pair's_order": {"agree": 6, "disagree": 0}, "mean_difference": 29.3, "mean_absolute_difference_as_percent_of_the_mean_size": 7.8, "mean_absolute_difference_in_changes_between_members_as_percent_of_their_mean_size": 20.3}, "PBEsol against r²SCAN+rVV10": {"on_each_member's_sign": {"agree": 4, "disagree": 0}, "on_each_pair's_order": {"agree": 6, "disagree": 0}, "mean_difference": -71.3, "mean_absolute_difference_as_percent_of_the_mean_size": 19.0, "mean_absolute_difference_in_changes_between_members_as_percent_of_their_mean_size": 36.8}, "LDA against r²SCAN+rVV10": {"on_each_member's_sign": {"agree": 4, "disagree": 0}, "on_each_pair's_order": {"agree": 6, "disagree": 0}, "mean_difference": -75.1, "mean_absolute_difference_as_percent_of_the_mean_size": 20.0, "mean_absolute_difference_in_changes_between_members_as_percent_of_their_mean_size": 54.8}, "HSE06 against r²SCAN+rVV10": {"on_each_member's_sign": {"agree": 4, "disagree": 0}, "on_each_pair's_order": {"agree": 6, "disagree": 0}, "mean_difference": -5.38, "mean_absolute_difference_as_percent_of_the_mean_size": 1.5, "mean_absolute_difference_in_changes_between_members_as_percent_of_their_mean_size": 8.8}}}, {"quantity": "the wurtzite phase's gap, in eV", "methods_and_checks": ["DFT, from structures that the learned potential PET-MAD proposed. Each semilocal functional has its own relaxations, and any other method is a single point on those of r²SCAN+rVV10. The gap counts a defect's level. The nearest checks against measurements follow. The HSE06 gap, against AlScN, AlBN, AlYN and ZnMgO films: 12% off on 13 values (mark 10%); the changes are 39% off; 7 of 8 go the right way. This missed our marks."], "members": [{"member": "n = 0 (Al48N48)", "r²SCAN+rVV10": 4.89, "r²SCAN": 4.9, "PBEsol": 4.11, "LDA": 4.42, "HSE06": 5.63, "G₀W₀@r²SCAN": 6.42}, {"member": "n = 4 (Al44B4N48)", "r²SCAN+rVV10": 4.96, "r²SCAN": 4.97, "PBEsol": 4.19, "LDA": 4.49, "HSE06": 5.72}, {"member": "n = 8 (Al40B8N48)", "r²SCAN+rVV10": 5.02, "r²SCAN": 4.77, "PBEsol": 4.29, "LDA": 4.56, "HSE06": 5.78}, {"member": "n = 12 (Al36B12N48)", "r²SCAN+rVV10": 5.2, "r²SCAN": 5.22, "PBEsol": 4.45, "LDA": 4.61, "HSE06": 5.98}], "agreement": {"margin": 0.03, "all methods": {"on_each_member's_sign": {"agree": 4, "disagree": 0}, "on_each_pair's_order": {"agree": 4, "disagree": 2}}, "r²SCAN against r²SCAN+rVV10": {"on_each_member's_sign": {"agree": 4, "disagree": 0}, "on_each_pair's_order": {"agree": 4, "disagree": 2}, "mean_difference": -0.0525, "mean_absolute_difference_as_percent_of_the_mean_size": 1.4, "mean_absolute_difference_in_changes_between_members_as_percent_of_their_mean_size": 81.8}, "PBEsol against r²SCAN+rVV10": {"on_each_member's_sign": {"agree": 4, "disagree": 0}, "on_each_pair's_order": {"agree": 6, "disagree": 0}, "mean_difference": -0.757, "mean_absolute_difference_as_percent_of_the_mean_size": 15.1, "mean_absolute_difference_in_changes_between_members_as_percent_of_their_mean_size": 17.2}, "LDA against r²SCAN+rVV10": {"on_each_member's_sign": {"agree": 4, "disagree": 0}, "on_each_pair's_order": {"agree": 6, "disagree": 0}, "mean_difference": -0.497, "mean_absolute_difference_as_percent_of_the_mean_size": 9.9, "mean_absolute_difference_in_changes_between_members_as_percent_of_their_mean_size": 39.4}, "HSE06 against r²SCAN+rVV10": {"on_each_member's_sign": {"agree": 4, "disagree": 0}, "on_each_pair's_order": {"agree": 6, "disagree": 0}, "mean_difference": 0.76, "mean_absolute_difference_as_percent_of_the_mean_size": 15.1, "mean_absolute_difference_in_changes_between_members_as_percent_of_their_mean_size": 12.1}}}, {"quantity": "the barrier to uniform reversal by the layered hexagonal structure, in meV per formula unit", "methods_and_checks": ["DFT, from structures that the learned potential PET-MAD proposed. Each semilocal functional has its own relaxations, and any other method is a single point on those of r²SCAN+rVV10. A barrier is its top over the starting state, so it leaves out the larger climb from any lower structure on the way. Barriers have no measured values. The nearest checks against measurements follow, for r²SCAN+rVV10. The steepest slope of a uniform reversal's energy against its polarisation, in stress-free cells, against alloy films' coercive fields: 4.0 times as large on 9 values (mark 50%). This missed our marks. In clamped AlScN it's 6 times. Films switch by nuclei and moving walls. That slope's relative changes, against those of coercive fields: the changes are 39% off; 12 of 14 go the right way. This met our marks."], "members": [{"member": "n = 0 (Al48N48)", "r²SCAN+rVV10": 226.2, "r²SCAN": 234.8, "PBEsol": 194.5, "LDA": 194.1, "HSE06": 223.6, "RPA@r²SCAN": 243.0}, {"member": "n = 4 (Al44B4N48)", "r²SCAN+rVV10": 282.4, "r²SCAN": 289.5, "PBEsol": 253.9, "LDA": 255.9, "HSE06": 282.7}, {"member": "n = 8 (Al40B8N48)", "r²SCAN+rVV10": 303.3, "r²SCAN": 306.4, "PBEsol": 281.0, "LDA": 287.8, "HSE06": 303.2}, {"member": "n = 12 (Al36B12N48)", "r²SCAN+rVV10": 323.4, "r²SCAN": 321.0, "PBEsol": 311.1, "LDA": 322.4, "HSE06": 325.6}], "agreement": {"margin": 2.0, "all methods": {"on_each_member's_sign": {"agree": 4, "disagree": 0}, "on_each_pair's_order": {"agree": 6, "disagree": 0}}, "r²SCAN against r²SCAN+rVV10": {"on_each_member's_sign": {"agree": 4, "disagree": 0}, "on_each_pair's_order": {"agree": 6, "disagree": 0}, "mean_difference": 4.1, "mean_absolute_difference_as_percent_of_the_mean_size": 1.9, "mean_absolute_difference_in_changes_between_members_as_percent_of_their_mean_size": 11.8}, "PBEsol against r²SCAN+rVV10": {"on_each_member's_sign": {"agree": 4, "disagree": 0}, "on_each_pair's_order": {"agree": 6, "disagree": 0}, "mean_difference": -23.7, "mean_absolute_difference_as_percent_of_the_mean_size": 8.4, "mean_absolute_difference_in_changes_between_members_as_percent_of_their_mean_size": 20.6}, "LDA against r²SCAN+rVV10": {"on_each_member's_sign": {"agree": 4, "disagree": 0}, "on_each_pair's_order": {"agree": 6, "disagree": 0}, "mean_difference": -18.8, "mean_absolute_difference_as_percent_of_the_mean_size": 6.6, "mean_absolute_difference_in_changes_between_members_as_percent_of_their_mean_size": 33.4}, "HSE06 against r²SCAN+rVV10": {"on_each_member's_sign": {"agree": 4, "disagree": 0}, "on_each_pair's_order": {"agree": 6, "disagree": 0}, "mean_difference": -0.05, "mean_absolute_difference_as_percent_of_the_mean_size": 0.5, "mean_absolute_difference_in_changes_between_members_as_percent_of_their_mean_size": 4.7}}}, {"quantity": "the barrier on the lowest free path found, in meV per formula unit", "methods_and_checks": ["DFT, from structures that the learned potential PET-MAD proposed. Each semilocal functional has its own relaxations, and any other method is a single point on those of r²SCAN+rVV10. A barrier is its top over the starting state, so it leaves out the larger climb from any lower structure on the way. On a free path the rows of atoms needn't reverse in step, so its barrier depends on the cell's size. The main method is r²SCAN+rVV10. The other methods have only the saddle that is highest in the main one. Barriers have no measured values. The nearest checks against measurements follow, for r²SCAN+rVV10. The steepest slope of a uniform reversal's energy against its polarisation, in stress-free cells, against alloy films' coercive fields: 4.0 times as large on 9 values (mark 50%). This missed our marks. In clamped AlScN it's 6 times. Films switch by nuclei and moving walls. That slope's relative changes, against those of coercive fields: the changes are 39% off; 12 of 14 go the right way. This met our marks."]}, {"quantity": "the polarisation that reverses by the layered hexagonal structure, in μC/cm²", "methods_and_checks": ["DFT, from structures that the learned potential PET-MAD proposed. Each semilocal functional has its own relaxations, and any other method is a single point on those of r²SCAN+rVV10. The nearest checks against measurements follow, for r²SCAN+rVV10. The polarisation, against the remanent one of AlScN, AlBN, AlYN, AlGdN, GaScN and ZnMgO films: 7% off on 15 values (mark 10%); the changes are 37% off; 6 of 6 go the right way. This met our marks."], "members": [{"member": "n = 0 (Al48N48)", "r²SCAN+rVV10": 135.0, "r²SCAN": 134.7, "PBEsol": 133.8, "LDA": 136.0}, {"member": "n = 4 (Al44B4N48)", "r²SCAN+rVV10": 139.1, "r²SCAN": 138.8, "PBEsol": 138.0, "LDA": 140.2}, {"member": "n = 8 (Al40B8N48)", "r²SCAN+rVV10": 144.0, "r²SCAN": 143.5, "PBEsol": 143.0, "LDA": 145.2}, {"member": "n = 12 (Al36B12N48)", "r²SCAN+rVV10": 147.7, "r²SCAN": 147.4, "PBEsol": 146.7, "LDA": 149.0}], "agreement": {"margin": 0.3, "all methods": {"on_each_member's_sign": {"agree": 4, "disagree": 0}, "on_each_pair's_order": {"agree": 6, "disagree": 0}}, "r²SCAN against r²SCAN+rVV10": {"on_each_member's_sign": {"agree": 4, "disagree": 0}, "on_each_pair's_order": {"agree": 6, "disagree": 0}, "mean_difference": -0.35, "mean_absolute_difference_as_percent_of_the_mean_size": 0.2, "mean_absolute_difference_in_changes_between_members_as_percent_of_their_mean_size": 1.4}, "PBEsol against r²SCAN+rVV10": {"on_each_member's_sign": {"agree": 4, "disagree": 0}, "on_each_pair's_order": {"agree": 6, "disagree": 0}, "mean_difference": -1.07, "mean_absolute_difference_as_percent_of_the_mean_size": 0.8, "mean_absolute_difference_in_changes_between_members_as_percent_of_their_mean_size": 1.6}, "LDA against r²SCAN+rVV10": {"on_each_member's_sign": {"agree": 4, "disagree": 0}, "on_each_pair's_order": {"agree": 6, "disagree": 0}, "mean_difference": 1.15, "mean_absolute_difference_as_percent_of_the_mean_size": 0.8, "mean_absolute_difference_in_changes_between_members_as_percent_of_their_mean_size": 2.3}}}]}